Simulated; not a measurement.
{"formula": "Na3CoSc3O8", "space_group": "R-3m", "property": "effective masses", "method": {"name": "r²SCAN+U without spin–orbit coupling or phonons, as the bare bands' conductivity masses, averaged over each edge's carriers at 300 K", "program": "The DFT code and BoltzTraP2 26.3.1"}, "notes": ["A carrier's mass is the harmonic mean over directions.", "The distance to the next band is the least at one k-point, among the states within 0.1 eV of the edge.", "The masses are averaged over magnetic domains.", "The moments are held in their order, which a real crystal may have lost at 300 K. Another order, even of nearly the same energy, can halve or double a heavy mass.", "Values are capped at 50 mₑ. A heavier mass is only rough, and the interpolation's noise can make it far too light.", "These masses can depend strongly on the U, and with the same U two codes differed by a quarter in one of our tests. Real carriers in such a crystal may hop as small polarons, which are left out.", "The remaining notes are on the crystal's structure and ground state.", "In our tests on oxides, the gap in r²SCAN with a U missed measured ones by 0.5 eV on average, and was about as often too wide as too narrow.", "r²SCAN+U can choose the wrong magnetic order, or give one to a crystal that really has none."], "caution": "Some of these results are doubtful; see the notes after them.", "structure": {"cell": {"a": 6.167, "c": 16.206}, "sites": [["Na", "9d", 0.5, 0, 0.5], ["Co", "3a", 0, 0, 0], ["Sc", "9e", 0.5, 0, 0], ["O", "6c", 0, 0, 0.2661], ["O", "18h", 0.1531, 0.8469, 0.0639]], "relaxed_in": "r²SCAN+U (U = 2.3 eV on Co)", "starting_structure": "a calculated one from the Alexandria database"}, "values": {"electron_mass_mₑ": 1.7, "electron_masses_by_direction_mₑ": {"in the ab plane": 1.4, "along c": 2.7}, "electron_density_of_states_mass_mₑ": 1.7, "effective_density_of_conduction_states_at_300_K_per_cm3": 5.6e+19, "distance_to_the_next_conduction_band_of_its_spin_eV": 0.22, "hole_mass_mₑ": 3.6, "hole_masses_by_direction_mₑ": {"in the ab plane": 2.4, "along c": "over 50"}, "hole_density_of_states_mass_mₑ": 5.9, "effective_density_of_valence_states_at_300_K_per_cm3": 3.6e+20, "distance_to_the_next_valence_band_of_its_spin_eV": 0.06}, "ground_state": {"method": "r²SCAN+U", "program": "dft", "energy_above_hull_meV_per_atom": 52, "magnetic_order": "antiferromagnetic"}, "notes_on_the_results": {"notes": ["Holes: 2.43 mₑ in the ab plane and 150 along c, with a harmonic mean of 3.62. Their density-of-states mass, with all bands and valleys, is 5.86 mₑ. At the edge's own wavevector, the next band of its spin lies 0.12 eV lower. Among the states within 0.1 eV of the edge, that vertical distance falls to about 0.06 eV.", "HSE06 puts a band edge in another valley, so the masses may differ from these.", "The gap of these bands, 1.77 eV, is well under HSE06's, 3.02, but HSE06 can overstate the gaps of such compounds, so either may be the nearer.", "The magnetic cell is twice as large as the crystal's primitive cell. That folds the bands, so the next band can be the same one, brought from another wavevector."], "on_the_method": {"known_error": "We have no test on magnets or on bands as narrow as its holes', whose masses depend strongly on the functional and the U, and whose real carriers often hop as small polarons."}}, "run_times": {"this_property": ["r²SCAN+U single point with band energies, 5 runs (30 atoms, 108 k-points, spin-polarised): from 76 s (bands at 48 k-points) to 2.8 min (bands at 320 k-points) on 16 vCPUs (Intel Xeon), summing to 9.0 min.", "BoltzTraP2, band interpolation and Boltzmann transport (30 atoms, 20 bands, 562 irreducible k-points): 11 s on 4 vCPUs (AMD EPYC).", "Together these used 2.4 vCPU-hours."]}}